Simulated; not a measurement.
{"formula": "Ga4Sb3As", "space_group": "P-43m", "property": "effective masses", "method": {"name": "r²SCAN+rVV10 without spin–orbit coupling or phonons, as the bare bands' conductivity masses, averaged over each edge's carriers at 300 K", "program": "The DFT code and BoltzTraP2 26.3.1"}, "notes": ["The distance to the next band is the least at one k-point, among the states within 0.1 eV of the edge.", "Spin–orbit coupling on its heavy atoms can change the masses markedly.", "Spin–orbit coupling splits a degenerate valence top, and in our tests on nine cubic crystals made the holes' density-of-states mass 1.8 times lighter.", "The remaining notes are on the crystal's structure and ground state.", "With spin–orbit coupling a gap in r²SCAN+rVV10 is usually too narrow, so it needn't be nearer the real one than the gap without."], "caution": "Some of these results are doubtful; see the notes after them.", "values": {"electron_mass_mₑ": 0.14, "electron_density_of_states_mass_mₑ": 0.14, "effective_density_of_conduction_states_at_300_K_per_cm3": 1.2e+18, "conduction_bottom_at": "R", "distance_to_the_next_conduction_band_eV": 0.84, "hole_mass_mₑ": 0.29, "hole_density_of_states_mass_mₑ": 0.97, "effective_density_of_valence_states_at_300_K_per_cm3": 2.4e+19, "valence_top_at": "Γ", "distance_to_the_next_valence_band_eV": 0.0}, "structure": {"cell": {"a": 5.993}, "sites": [["Ga", "4e", 0.241, 0.241, 0.241], ["Sb", "3c", 0, 0.5, 0.5], ["As", "1a", 0, 0, 0]], "relaxed_in": "r²SCAN+rVV10", "starting_structure": "an ordered model of a disordered alloy, made by putting other elements into a structure from the Materials Project or the Crystallography Open Database and relaxing it with the learned potential PET-OMat"}, "ground_state": {"method": "r²SCAN+rVV10", "program": "dft", "energy_above_hull_meV_per_atom": 24, "magnetic_order": "none"}, "notes_on_the_results": {"notes": ["Three bands meet at the valence top.", "The gap of these bands, 0.12 eV, is well under HSE06's with spin–orbit coupling, 0.25, so a light band's mass is probably too light.", "The remaining notes are on the crystal's structure and ground state.", "In r²SCAN+rVV10, a gap as narrow as this crystal's is often half the real one, or less."], "on_the_method": {"known_error": "These bands' gap is far from HSE06's, which our tests don't cover, and a light band's mass can then be off by a factor of two or more."}}, "run_times": {"this_property": ["r²SCAN+rVV10 single point with band energies, 2 runs (8 atoms, 108 k-points): 10 s (bands at 19 k-points) and 18 s (bands at 76 k-points) on 4 vCPUs (AMD EPYC).", "r²SCAN+rVV10 single point with band energies, 4 runs (8 atoms, 108 k-points): from 11 s to 17 s (both of those: bands at 320 k-points) on 16 vCPUs (AMD EPYC), summing to 53 s.", "BoltzTraP2, band interpolation and Boltzmann transport (8 atoms, 4 bands, 417 irreducible k-points): 7 s on 4 vCPUs (Intel Xeon).", "Together these used 16 vCPU-minutes."]}}